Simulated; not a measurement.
{"formula": "KLiO", "space_group": "Pnma", "property": "relaxed structure and formation energy", "method": {"name": "r²SCAN", "program": "dft", "known_error": "On oxides and halides in our tests, it missed measured formation enthalpies by 0.07 eV per atom and volumes by 1% on average. Its competing phases and elements may have used any of our builds. Put on one zero, their energies agreed within 0.13 meV per atom in nine of ten, but about one magnetic run in fifty ended in another state."}, "notes": ["A learned potential took the relaxation's first steps, and DFT finished it. No distortion of lower symmetry was looked for, except any that an order of spins or orbitals brings, so the crystal may be unstable against one.", "The hull is built from a list of measured and predicted phases of these elements, in the same method. Most of those were relaxed by a learned potential and then loosely by DFT, which in a few left the potential's cell as it was.", "The formation energy is relative to bcc K, bcc Li and O₂ molecules.", "The gap in r²SCAN is typically 20 to 30% too narrow, by our tests."], "structure": {"cell": {"a": 6.255, "b": 3.433, "c": 8.334}, "sites": [["K", "4c", -0.0001, 0.25, 0.1798], ["Li", "4c", 0.3917, 0.25, 0.9972], ["O", "4c", 0.1932, 0.25, 0.5563]], "relaxed_in": "r²SCAN", "before_relaxation": {"source": "a calculated one from the Open Quantum Materials Database", "space_group": "Pnma", "cell": {"a": 6.273, "b": 3.452, "c": 8.333}, "sites": [["K", "4c", 0.0001, 0.25, 0.1801], ["Li", "4c", 0.39, 0.25, 0.9949], ["O", "4c", 0.1955, 0.25, 0.5559]]}}, "values": {"formation_energy_eV_per_atom": -1.564, "energy_above_hull_meV_per_atom": 11, "cohesive_energy_eV_per_atom": 3.32, "band_gap_eV": 3.3, "gap_is_direct": false, "least_direct_gap_eV": 3.32, "density_g_per_cm3": 2.3, "volume_Å3_per_atom": 14.91, "magnetic_order": "none", "dimensions_of_bonding": 3, "is_polar": false, "nearest_neighbours_Å": {"Li–O": 1.86, "K–O": 2.75}, "neighbours": {"K": "5 O (1 at 2.75, 2 at 2.77 and 2 at 3.04 Å) and 2 Li at 2.78 and 2.88 Å [1 more O at 3.36 Å]", "Li": "3 O (2 at 1.86 and 1 at 1.94 Å) [LiO₃, with angles of 110 and 134°]", "O": "3 Li (2 at 1.86 and 1 at 1.94 Å) and 5 K (1 at 2.75, 2 at 2.77 and 2 at 3.04 Å)"}, "shortest_distances_of_other_pairs_Å": {"Li–Li": 2.19, "K–K": 3.34}, "lowest_mixture_of_other_formulas": [{"formula": "K2O", "space_group": "Fm-3m", "share_of_atoms": 0.5, "formation_energy_eV_per_atom": -1.167, "structure_is_from": "the Materials Project"}, {"formula": "Li2O", "space_group": "Fm-3m", "share_of_atoms": 0.5, "formation_energy_eV_per_atom": -1.982, "structure_is_from": "the Materials Project"}], "energy_above_that_mixture_meV_per_atom": 11}, "notes_on_the_results": {"notes": ["Through its 3 O, Li shares edges with 2 Li, and corners with 2 Li (Li–O–Li 134°). That count leaves out K.", "Another structure of this formula, one from the Materials Project in space group Cmce, lies 2 meV per atom below the crystal, which counts as a tie, and its volume is about 3% smaller.", "The relaxed crystal is itself among the listed phases, one built by analogy with a form of RbLiO.", "No moments survive from a start with parallel spins.", "The band gap is indirect, from a point near k = (0, 0.13, 0) to Γ. At their nearest, the two edges' k-points lie 0.24 Å⁻¹ apart. The least direct gap lies at Γ. Here k is in the reciprocal axes of the conventional cell."]}, "run_times": {"relaxation_and_ground_state": ["The learned potential PET-MAD, first guess at the structure, which DFT may not use (12 atoms): 10 s on 4 vCPUs (AMD EPYC).", "r²SCAN single point, 2 runs (12 atoms): 9 s (216 k-points) and 11 s (60 k-points, spin-polarised) on 4 vCPUs (Intel Xeon).", "r²SCAN relaxation (12 atoms, 60 k-points, 6 steps): 13 s on 4 vCPUs (Intel Xeon).", "r²SCAN single point with band energies, 2 runs (12 atoms, 60 k-points): 7 s (bands at 11 k-points) and 11 s (bands at 97 k-points) on 4 vCPUs (Intel Xeon).", "Together these used 4.1 vCPU-minutes."]}}